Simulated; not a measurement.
{"material": "amorphous Ga₁₄Ge₁₁S₇₅", "family": "infrared chalcogenide glasses", "design": {"base": "S", "second": "Ge", "second_percent": 11, "third": "Ga", "third_percent": 14, "fourth": null, "fourth_percent": 0}, "nominal_atomic_percent": {"Ga": 14.0, "Ge": 11.0, "S": 75.0}, "method": "One cell of this glass, which learned potentials quenched from the melt and DFT then relaxed. One cell's values scatter about the glass's. The melts were cooled under a load, which was chosen to bring six trial glasses near their measured densities. So fast a quench leaves more disorder than a real glass has, and the composition may really crystallise or unmix. VASP then calculated the cells in r²SCAN+rVV10 at one k-point, without spin. A cell counts as relaxed if no force is over 0.15 eV/Å. A learned potential proposes how the ions follow a strain or a field, and directions in which it slides are pinned. That can leave one cell's modulus a fifth too high. The moduli are Voigt's averages, an upper bound. Neighbours are counted within 0.4 Å of the sum of their covalent radii but not across four-membered rings, and their means are over the atoms. The mean bond length averages each kind of bond's median. The formation energy is from the elements' crystals and molecules, whose runs had their own cutoff and k-meshes, with no correction. The electrons' responses are plain r²SCAN's. The spectrum is of independent electrons on a finer mesh, with the empty bands raised by HSE06's shift. Tauc's line is fitted where α is 100,000 to 400,000 per cm. The index is at 1550 nm, from that spectrum alone. The index leaves out the defects' absorption, below the Tauc gap or under 0.25 eV in r²SCAN. A nearly gapless cell's index can be a fifth from the others'.", "check_against_measurements": {"summary": "Against measurements on chalcogenide films and glasses, this method's mean error, and its root-mean-square error in a change, were: density 3% low and 4% (32 cases, and 1 with no value); Young's modulus 14% low and 20% (32 cases); index 7% high and 11% (18 cases); dielectric constant κ 4% high and 24% (8 cases, and 2 with no value); Tauc gap 22% low and 29% (27 cases). Over amorphous materials of all sorts, they were 1% high and 2% for 50 bond lengths, and 1% high and 13% for 53 coordination numbers. Between like materials the Tauc gap did no better than predicting no change. There were too few cases to judge dielectric constant κ. No formation energy or thermal conductivity was compared.", "properties": {"density": {"bar": "met", "least_change_taken_as_resolved": "10%"}, "Young's modulus": {"bar": "missed, with an error in a change of 20%, against a bar of 13% and 44% for predicting no change", "least_change_taken_as_resolved": "22%"}, "refractive index": {"bar": "missed, with an error in a change of 11%, against a bar of 3.5% and 22% for predicting no change", "least_change_taken_as_resolved": "13%"}, "mean bond length": {"bar": "missed, with an error in a change of 2.7% among films, against a bar of 2% and 22% for predicting no change", "least_change_taken_as_resolved": "4%"}, "mean coordination number": {"bar": "missed, with an error in a change of 13% (15% among films), against a bar of 10% and 69% for predicting no change", "least_change_taken_as_resolved": "17%"}}, "failed": {"Tauc gap, between like materials": "an error in a change of 29%, against a bar of 9% and 24% for predicting no change"}}, "atoms_in_the_cell": {"Ga": 14, "Ge": 11, "S": 75}, "density_g_per_cm3": 2.678, "youngs_modulus_gpa": 17.74, "mean_coordination": 2.58, "mean_bond_length_angstrom": 2.216, "formation_energy_ev_per_atom": -0.271, "bulk_modulus_gpa": 12.001, "shear_modulus_gpa": 7.075, "failures": [], "structure_from_the_learned_potential": {"cubic_cell_side_angstrom": 13.678, "positions_angstrom": {"Ga": [[3.859, 10.414, 8.187], [8.36, 2.354, 8.107], [5.194, 3.539, 7.505], [5.723, 7.702, 12.868], [11.606, 6.957, 12.922], [0.782, 4.473, 0.001], [11.741, 10.771, 7.074], [8.671, 7.919, 11.716], [7.994, 11.037, 0.346], [2.204, 11.912, 4.717], [11.774, 7.05, 6.928], [1.316, 12.399, 8.537], [6.331, 0.886, 5.475], [0.217, 3.737, 8.716]], "Ge": [[12.046, 12.546, 10.927], [10.521, 4.91, 8.662], [3.005, 0.942, 6.486], [11.291, 4.113, 1.266], [9.265, 13.028, 6.647], [13.109, 9.887, 12.457], [3.854, 6.442, 6.266], [0.619, 5.142, 5.669], [11.77, 3.597, 11.54], [3.598, 9.133, 3.859], [2.334, 9.628, 10.686]], "S": [[9.866, 4.431, 10.765], [2.124, 4.333, 9.974], [9.644, 6.687, 7.687], [7.262, 3.203, 9.931], [7.757, 10.98, 2.609], [2.929, 11.72, 10.07], [4.865, 13.468, 6.811], [10.401, 3.076, 7.474], [2.956, 9.326, 12.824], [5.374, 5.795, 7.696], [13.162, 5.384, 12.028], [4.563, 8.497, 5.79], [3.3, 3.136, 1.135], [1.838, 0.417, 4.679], [9.759, 8.243, 4.725], [8.634, 8.92, 0.042], [4.182, 11.228, 3.828], [8.344, 3.238, 2.773], [8.805, 13.204, 11.679], [12.708, 12.295, 8.781], [12.966, 8.402, 0.354], [0.186, 3.146, 6.547], [8.098, 13.363, 4.797], [5.918, 0.326, 2.197], [10.356, 3.379, 3.171], [1.346, 8.835, 3.936], [12.634, 5.707, 8.795], [9.538, 10.895, 7.225], [5.42, 2.431, 9.468], [4.211, 13.422, 1.223], [2.547, 2.763, 11.195], [4.081, 7.823, 2.095], [4.408, 0.659, 13.031], [12.93, 8.94, 7.089], [10.242, 5.964, 0.732], [0.189, 9.162, 10.48], [11.149, 10.822, 11.922], [13.398, 4.254, 1.945], [7.048, 2.929, 6.28], [10.43, 0.456, 10.923], [8.191, 0.136, 8.39], [3.474, 3.059, 6.166], [6.078, 11.486, 12.779], [7.519, 5.091, 2.633], [12.392, 6.019, 4.997], [9.76, 11.003, 3.004], [1.832, 0.877, 8.379], [12.349, 12.285, 5.443], [0.568, 11.627, 13.365], [0.67, 10.71, 3.499], [5.819, 9.887, 11.596], [1.28, 2.382, 12.715], [6.057, 10.847, 7.79], [7.023, 6.427, 11.632], [11.331, 0.228, 6.132], [5.334, 1.734, 3.554], [10.397, 9.04, 2.956], [4.791, 2.609, 13.49], [5.977, 8.269, 1.393], [7.489, 5.794, 4.633], [9.047, 13.061, 0.049], [1.782, 6.443, 7.089], [7.733, 7.8, 4.518], [10.738, 7.673, 10.983], [1.901, 5.28, 3.759], [11.203, 2.491, 13.375], [3.513, 8.446, 9.267], [2.028, 10.966, 6.885], [12.805, 2.267, 10.116], [7.603, 9.819, 10.369], [6.871, 9.139, 8.575], [3.87, 5.327, 4.28], [2.96, 5.062, 0.472], [0.322, 13.074, 11.923], [3.48, 7.367, 12.512]]}}, "structure_relaxed_by_dft": {"cubic_cell_side_angstrom": 13.736, "positions_angstrom": {"Ga": [[3.904, 10.448, 8.417], [8.382, 2.377, 8.167], [5.239, 3.47, 7.465], [5.67, 7.721, 13.023], [11.635, 7.059, 12.925], [0.751, 4.59, 13.653], [11.705, 10.793, 7.141], [8.648, 7.922, 11.875], [8.204, 11.123, 0.307], [2.319, 11.853, 4.86], [11.753, 7.071, 6.874], [1.37, 12.448, 8.593], [6.375, 0.859, 5.512], [0.242, 3.825, 8.74]], "Ge": [[12.021, 12.653, 10.825], [10.576, 4.907, 8.695], [3.033, 0.903, 6.497], [11.347, 4.171, 1.208], [9.128, 12.95, 6.902], [13.087, 10.011, 12.406], [3.858, 6.42, 6.371], [0.609, 5.202, 5.705], [11.826, 3.68, 11.563], [3.652, 9.097, 3.988], [2.297, 9.663, 10.83]], "S": [[9.901, 4.455, 10.8], [2.204, 4.426, 9.951], [9.647, 6.629, 7.665], [7.241, 3.203, 9.98], [8.318, 11.095, 2.705], [2.913, 11.767, 10.216], [4.879, 13.458, 6.792], [10.48, 3.001, 7.593], [2.856, 9.39, 12.996], [5.384, 5.73, 7.764], [13.213, 5.5, 12.004], [4.557, 8.493, 5.93], [3.123, 3.062, 0.858], [1.781, 0.27, 4.772], [9.81, 8.41, 4.843], [8.717, 8.965, 0.157], [4.224, 11.181, 3.792], [8.315, 3.447, 2.567], [8.793, 13.366, 11.682], [12.788, 12.375, 8.677], [12.933, 8.569, 0.3], [0.228, 3.194, 6.57], [8.126, 13.236, 4.918], [6.035, 0.158, 2.303], [10.312, 3.441, 3.066], [1.413, 8.792, 3.681], [12.667, 5.762, 8.785], [9.528, 10.899, 7.609], [5.415, 2.4, 9.462], [4.391, 13.605, 1.146], [2.597, 2.793, 11.071], [4.232, 7.676, 2.303], [4.788, 0.778, 13.063], [12.919, 8.983, 6.955], [10.297, 6.026, 0.681], [0.165, 9.201, 10.483], [11.13, 10.921, 11.815], [13.469, 4.315, 1.88], [7.148, 2.904, 6.271], [10.445, 0.523, 10.902], [8.037, 0.161, 8.518], [3.543, 3.005, 6.07], [6.136, 11.489, 13.012], [7.529, 5.316, 2.536], [12.459, 6.046, 4.957], [10.301, 10.907, 2.787], [1.917, 0.876, 8.426], [11.922, 12.248, 5.265], [0.53, 11.743, 13.243], [0.65, 10.668, 3.738], [5.798, 9.906, 11.821], [1.346, 2.456, 12.6], [6.101, 10.818, 7.963], [7.02, 6.386, 11.896], [11.102, 0.146, 6.063], [5.445, 1.676, 3.555], [10.736, 8.881, 3.11], [4.759, 2.803, 13.419], [5.976, 8.366, 1.515], [7.444, 5.962, 4.555], [9.091, 13.193, 13.728], [1.763, 6.485, 7.146], [7.802, 7.946, 4.493], [10.681, 7.74, 11.008], [1.921, 5.307, 3.789], [11.316, 2.536, 13.391], [3.529, 8.462, 9.466], [2.104, 10.924, 7.012], [12.931, 2.356, 10.17], [7.573, 9.806, 10.592], [6.872, 9.119, 8.798], [3.877, 5.375, 4.306], [2.947, 5.12, 0.398], [0.22, 13.222, 11.831], [3.404, 7.418, 12.742]]}}, "run_times": ["melt and quench on a learned NEP in LAMMPS, and an anneal on PET-MAD-S 1.6, 6 runs (100 atoms): 1,273 to 1,361 s each on 4 vCPUs (AMD EPYC).", "r²SCAN+rVV10 relaxation in VASP, 6 runs (100 atoms): 1,277 to 6,915 s each on 16 vCPUs (AMD EPYC, Intel Xeon).", "a step, with no result, 4 runs: 151 to 519 s each on 16 vCPUs (AMD EPYC).", "r²SCAN+rVV10 elastic constants in VASP, 6 runs (100 atoms): 1,118 to 4,821 s each on 16 vCPUs (AMD EPYC, Intel Xeon).", "HSE06 levels in VASP, 4 runs (100 atoms): 237 to 1,889 s each on 16 vCPUs (AMD EPYC).", "r²SCAN optical spectrum in VASP, 4 runs (100 atoms): 504 to 1,028 s each on 16 vCPUs (AMD EPYC, Intel Xeon)."]}